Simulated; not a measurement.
{"formula": "Rb4CeY3Te8", "space_group": "R-3m", "property": "electric field gradients and quadrupole couplings", "method": {"name": "r²SCAN+rVV10", "program": "dft", "known_error": "In our tests on 74 crystals, none a known magnet or with a U, 83 quadrupole couplings lay typically 10% from the measured ones, but small ones can be far off, and in four salts with nearly degenerate d orbitals Fe's Mössbauer splittings were mostly 1.6 to 3 times too large."}, "notes": ["The gradients are for atoms at rest. Vzz is the tensor's principal value of largest size. A coupling is the size of eQVzz/h, for the isotope's tabulated quadrupole moment Q (Stone, IAEA, INDC(NDS)-0833, 2021). A site's number counts its element's sites in the structure's order.", "Spin–orbit coupling is left out, which can move the gradients at and beside Ce and Te. In our tests it moved some heavy elements' by next to nothing, and Bi's in Bi₂Se₃ by over half.", "The gradients are those of the magnetic state, whose order, uneven filling of the orbitals or slight distortion can give a site a gradient or an asymmetry that the structure's symmetry forbids. Where it makes a site's atoms differ, the largest is given. An NQR line leaves out the hyperfine field of that order, which would split it.", "The remaining notes are on the crystal's structure and ground state.", "r²SCAN leaves the 4f electron of trivalent Ce at the Fermi level, which can make an insulator a metal. A partly filled 4f shell has several states in r²SCAN, and a calculation can end in one that is up to 0.1 eV per atom above the lowest.", "r²SCAN+rVV10 can choose the wrong magnetic order, or give one to a crystal that really has none."], "caution": "The crystal's structure or ground state is in some doubt; see the notes after the results.", "values": {"sites": {"Rb1": {"Vzz_1e21_V_per_m2": -3.57, "asymmetry": 0.0, "Vzz_axis": "along c", "isotope": "87Rb", "quadrupole_coupling_size_MHz": 11.5, "highest_NQR_line_MHz": 5.75}, "Rb2": {"Vzz_1e21_V_per_m2": -3.17, "asymmetry": 0.04, "Vzz_axis": "along c", "isotope": "87Rb", "quadrupole_coupling_size_MHz": 10.2, "highest_NQR_line_MHz": 5.12}, "Ce": {"Vzz_1e21_V_per_m2": null}, "Y": {"Vzz_1e21_V_per_m2": 0.54, "asymmetry": 0.68}, "Te1": {"Vzz_1e21_V_per_m2": -1.46, "asymmetry": 0.0}, "Te2": {"Vzz_1e21_V_per_m2": -4.42, "asymmetry": 0.3}}}, "structure": {"cell": {"a": 9.07, "c": 25.296}, "sites": [["Rb", "3a", 0, 0, 0], ["Rb", "9e", 0.5, 0, 0], ["Ce", "3b", 0, 0, 0.5], ["Y", "9d", 0.5, 0, 0.5], ["Te", "6c", 0, 0, 0.2337], ["Te", "18h", 0.1627, 0.8373, 0.0986]], "relaxed_in": "r²SCAN+rVV10", "starting_structure": "a calculated one from the Alexandria database"}, "ground_state": {"method": "r²SCAN+rVV10", "program": "dft", "energy_above_hull_meV_per_atom": 3, "magnetic_order": "ferromagnetic", "kind_of_order_is_decided_in_this_method": false}, "notes_on_the_results": {"notes": ["In 10²¹ V/m², Vzz comes out as +1.24 (asymmetry 0.00) at Ce. That isn't given as a value, since the f shell may be partly filled, and this calculation can't be relied on for which of its orbitals are filled.", "The remaining notes are on the crystal's structure and ground state.", "The magnetic order is undecided, since the lowest states are too close to rank with confidence. The spins lie 9.1 Å or more apart and hardly couple, so they would be paramagnetic at all but the lowest temperatures.", "Beside the open 4f shell of trivalent Ce, the gap in r²SCAN+rVV10 usually opens at the 4f levels, and one of this size was typically a third of HSE06's in our tests."]}, "run_times": {"this_property": ["r²SCAN+rVV10 single point with electric field gradients (16 atoms, 4×4×4 k-mesh, spin-polarised): 74 s on 16 vCPUs (Intel Xeon)."]}}